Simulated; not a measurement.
{"formula": "BaRh2P4", "space_group": "I4/mmm", "property": "Bader charges", "method": {"name": "r²SCAN, with Bader's analysis of the density", "program": "our DFT code", "known_error": "In our tests on over 100 crystals, our DFT code's and VASP's mean charges of an element differed by 0.01 e in the median, and by about 0.3 e at most, in perchlorates, where our DFT code's match a calculation with all the electrons."}, "notes": ["A Bader charge is not an oxidation state: in a salt it's usually smaller, and in an alloy it also counts how the atoms share the space.", "Our own script averages the atoms' charges, and gives any maximum of the density on a bond between two like atoms of a non-metal or metalloid to those atoms.", "Electrons between the atoms, as in an electride, count as an atom's unless the density has a maximum there."], "values": {"mean_charges_e": {"Ba": 1.36, "Rh": -0.26, "P": -0.21}, "mean_basin_volumes_Å3": {"Ba": 24.4, "Rh": 19.0, "P": 17.5}}, "structure": {"cell": {"a": 6.795, "c": 5.74}, "sites": [["Ba", "2a", 0, 0, 0], ["Rh", "4d", 0, 0.5, 0.25], ["P", "8j", 0.2667, 0.5, 0]], "relaxed_in": "r²SCAN", "starting_structure": "a calculated one from the Alexandria database"}, "ground_state": {"method": "r²SCAN", "program": "our DFT code", "energy_above_hull_meV_per_atom": 52, "magnetic_order": "none"}, "run_times": {"this_property": ["Our DFT code, r²SCAN single point with Bader charges (7 atoms, 9×9×9 k-mesh): 20 s on 4 vCPUs (AMD EPYC)."]}}